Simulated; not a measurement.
{"series": "Core levels of the products of the adsorption of the methylaluminium chlorides on bare Ta(110)", "what_changes": "the number of Cl", "about": "These values are gathered from the members' own records, and the series may have further members that aren't given here. A pair of members is compared in the methods that have both. The methods disagree on it if two put it in opposite orders, each by more than any stated margin, and it's otherwise too close to tell if one is within that margin. Signs are counted likewise. A percentage is null where the mean size is within the margin. Agreement between methods doesn't show that they're right.", "quantities": [{"quantity": "Al 2p3/2 binding energy from the Fermi level, in eV", "methods_and_checks": ["Plane-wave PAW DFT in VASP 6.6.1, as the difference of total energies with and without a core hole, corrected on a surface for the hole's periodic images. Each functional takes the same structure, which r²SCAN+rVV10 in our DFT code relaxed, mostly from a learned potential's proposal. Each element's binding energies are tied to one measured line, so the functionals' agreement on their size shows little, and it's their changes between members that test them. The runs have a frozen core, and on our test molecules r²SCAN's 2p shifts of Al, Si, P and S were on average 6 to 7% larger than all-electron PySCF's, by up to 0.6 eV, and some metals' were off by as large a share or more. A small shift whose initial- and final-state parts nearly cancel can be off by a larger one. A member with unlike atoms of an element gives the sort that its note names. Unless the quantity names an element, that atom can be of another element from one member to the next, as the one that binds comes first. Outside metals each face has its own zero, its vacuum level, so a change of binding energy between faces includes that of their potentials, and spectra wouldn't show it as it stands. Members can differ in their site and coverage, and their own records have the known errors."], "members": [{"member": "AlMe3", "note": "2p3/2 of Al in C2H5Al, bonded to 2 C, and to 2 Ta of the surface; its sort is unchecked against measurements", "r²SCAN": 72.31, "RPBE": 72.39, "PBEsol": 72.42}, {"member": "AlMe2Cl", "note": "2p3/2 of Al in C2H5Al, bonded to 2 C, and to 3 Ta of the surface; its sort is unchecked against measurements", "r²SCAN": 72.44, "RPBE": 72.51, "PBEsol": 72.53}, {"member": "AlCl3", "note": "2p3/2 of Al, bonded to 4 Ta of the surface; its sort is unchecked against measurements", "r²SCAN": 71.65, "RPBE": 71.79, "PBEsol": 71.93}], "agreement": {"margin": 0.1, "all methods": {"on_each_member's_sign": {"agree": 3, "disagree": 0}, "on_each_pair's_order": {"agree": 3, "disagree": 0}}, "RPBE against r²SCAN": {"on_each_member's_sign": {"agree": 3, "disagree": 0}, "on_each_pair's_order": {"agree": 3, "disagree": 0}, "mean_difference": 0.0967, "mean_absolute_difference_as_percent_of_the_mean_size": 0.1, "mean_absolute_difference_in_changes_between_members_as_percent_of_their_mean_size": 8.9}, "PBEsol against r²SCAN": {"on_each_member's_sign": {"agree": 3, "disagree": 0}, "on_each_pair's_order": {"agree": 3, "disagree": 0}, "mean_difference": 0.16, "mean_absolute_difference_as_percent_of_the_mean_size": 0.2, "mean_absolute_difference_in_changes_between_members_as_percent_of_their_mean_size": 24.1}}}, {"quantity": "shift of the named atom's line from the free molecule's, in eV", "methods_and_checks": ["Plane-wave PAW DFT in VASP 6.6.1, as the difference of total energies with and without a core hole, corrected on a surface for the hole's periodic images. Each functional takes the same structure, which r²SCAN+rVV10 in our DFT code relaxed, mostly from a learned potential's proposal. Each element's binding energies are tied to one measured line, so the functionals' agreement on their size shows little, and it's their changes between members that test them. The runs have a frozen core, and on our test molecules r²SCAN's 2p shifts of Al, Si, P and S were on average 6 to 7% larger than all-electron PySCF's, by up to 0.6 eV, and some metals' were off by as large a share or more. A small shift whose initial- and final-state parts nearly cancel can be off by a larger one. A member with unlike atoms of an element gives the sort that its note names. Unless the quantity names an element, that atom can be of another element from one member to the next, as the one that binds comes first. Outside metals each face has its own zero, its vacuum level, so a change of binding energy between faces includes that of their potentials, and spectra wouldn't show it as it stands. Members can differ in their site and coverage, and their own records have the known errors."], "members": [{"member": "AlMe3", "note": "2p3/2 of Al in C2H5Al, bonded to 2 C, and to 2 Ta of the surface; counted from free AlMe3's Al bonded to 3 C; its sort is unchecked against measurements", "r²SCAN": -2.14, "RPBE": -2.23, "PBEsol": -2.02}, {"member": "AlMe2Cl", "note": "2p3/2 of Al in C2H5Al, bonded to 2 C, and to 3 Ta of the surface; counted from free AlMe2Cl's Al bonded to 2 C and Cl; its sort is unchecked against measurements", "r²SCAN": -3.13, "RPBE": -3.17, "PBEsol": -2.95}, {"member": "AlCl3", "note": "2p3/2 of Al, bonded to 4 Ta of the surface; counted from free AlCl3's Al bonded to 3 Cl; its sort is unchecked against measurements", "r²SCAN": -6.1, "RPBE": -5.94, "PBEsol": -5.6}], "agreement": {"margin": 0.1, "all methods": {"on_each_member's_sign": {"agree": 3, "disagree": 0}, "on_each_pair's_order": {"agree": 3, "disagree": 0}}, "RPBE against r²SCAN": {"on_each_member's_sign": {"agree": 3, "disagree": 0}, "on_each_pair's_order": {"agree": 3, "disagree": 0}, "mean_difference": 0.01, "mean_absolute_difference_as_percent_of_the_mean_size": 2.6, "mean_absolute_difference_in_changes_between_members_as_percent_of_their_mean_size": 6.3}, "PBEsol against r²SCAN": {"on_each_member's_sign": {"agree": 3, "disagree": 0}, "on_each_pair's_order": {"agree": 3, "disagree": 0}, "mean_difference": 0.267, "mean_absolute_difference_as_percent_of_the_mean_size": 7.0, "mean_absolute_difference_in_changes_between_members_as_percent_of_their_mean_size": 9.6}}}, {"quantity": "C 1s binding energy from the Fermi level, in eV", "methods_and_checks": ["Plane-wave PAW DFT in VASP 6.6.1, as the difference of total energies with and without a core hole, corrected on a surface for the hole's periodic images. Each functional takes the same structure, which r²SCAN+rVV10 in our DFT code relaxed, mostly from a learned potential's proposal. Each element's binding energies are tied to one measured line, so the functionals' agreement on their size shows little, and it's their changes between members that test them. The runs have a frozen core, and on our test molecules r²SCAN's 2p shifts of Al, Si, P and S were on average 6 to 7% larger than all-electron PySCF's, by up to 0.6 eV, and some metals' were off by as large a share or more. A small shift whose initial- and final-state parts nearly cancel can be off by a larger one. A member with unlike atoms of an element gives the sort that its note names. Unless the quantity names an element, that atom can be of another element from one member to the next, as the one that binds comes first. Outside metals each face has its own zero, its vacuum level, so a change of binding energy between faces includes that of their potentials, and spectra wouldn't show it as it stands. Members can differ in their site and coverage, and their own records have the known errors."], "members": [{"member": "AlMe3", "note": "1s of C in C2H5Al, bonded to 2 H and Al, and to 3 Ta of the surface; its sort is unchecked against measurements", "r²SCAN": 283.4, "RPBE": 283.51, "PBEsol": 283.65}, {"member": "AlMe2Cl", "note": "1s of C in C2H5Al, bonded to 2 H and Al, and to 2 Ta of the surface; its sort is unchecked against measurements", "r²SCAN": 283.14, "RPBE": 283.25, "PBEsol": 283.38}], "agreement": {"margin": 0.1, "all methods": {"on_each_member's_sign": {"agree": 2, "disagree": 0}, "on_each_pair's_order": {"agree": 1, "disagree": 0}}, "RPBE against r²SCAN": {"on_each_member's_sign": {"agree": 2, "disagree": 0}, "on_each_pair's_order": {"agree": 1, "disagree": 0}, "mean_difference": 0.11, "mean_absolute_difference_as_percent_of_the_mean_size": 0.0, "mean_absolute_difference_in_changes_between_members_as_percent_of_their_mean_size": 0.0}, "PBEsol against r²SCAN": {"on_each_member's_sign": {"agree": 2, "disagree": 0}, "on_each_pair's_order": {"agree": 1, "disagree": 0}, "mean_difference": 0.245, "mean_absolute_difference_as_percent_of_the_mean_size": 0.1, "mean_absolute_difference_in_changes_between_members_as_percent_of_their_mean_size": 3.8}}}, {"quantity": "shift from the substrate's own line, of a surface atom that the species has changed, in eV", "methods_and_checks": ["Plane-wave PAW DFT in VASP 6.6.1, as the difference of total energies with and without a core hole, corrected on a surface for the hole's periodic images. Each functional takes the same structure, which r²SCAN+rVV10 in our DFT code relaxed, mostly from a learned potential's proposal. Each element's binding energies are tied to one measured line, so the functionals' agreement on their size shows little, and it's their changes between members that test them. The runs have a frozen core, and on our test molecules r²SCAN's 2p shifts of Al, Si, P and S were on average 6 to 7% larger than all-electron PySCF's, by up to 0.6 eV, and some metals' were off by as large a share or more. A small shift whose initial- and final-state parts nearly cancel can be off by a larger one. A member with unlike atoms of an element gives the sort that its note names. Unless the quantity names an element, that atom can be of another element from one member to the next, as the one that binds comes first. Outside metals each face has its own zero, its vacuum level, so a change of binding energy between faces includes that of their potentials, and spectra wouldn't show it as it stands. Members can differ in their site and coverage, and their own records have the known errors."], "members": [{"member": "AlMe3", "note": "4f7/2 of surface Ta bonded to H and 10 Ta, and to C of the species; its sort is unchecked against measurements", "r²SCAN": 0.47, "RPBE": 0.43, "PBEsol": 0.44}, {"member": "AlMe2Cl", "note": "4f7/2 of surface Ta bonded to H and 10 Ta, and to C and Al of the species; its sort is unchecked against measurements", "r²SCAN": 0.63, "RPBE": 0.58, "PBEsol": 0.55}, {"member": "AlCl3", "note": "4f7/2 of surface Ta bonded to 10 Ta, and to Cl of the species; its sort is unchecked against measurements", "r²SCAN": 0.47, "RPBE": 0.43, "PBEsol": 0.43}], "agreement": {"margin": 0.1, "all methods": {"on_each_member's_sign": {"agree": 3, "disagree": 0}, "on_each_pair's_order": {"agree": 2, "disagree": 0, "too_close_to_tell": 1}}, "RPBE against r²SCAN": {"on_each_member's_sign": {"agree": 3, "disagree": 0}, "on_each_pair's_order": {"agree": 2, "disagree": 0, "too_close_to_tell": 1}, "mean_difference": -0.0433, "mean_absolute_difference_as_percent_of_the_mean_size": 8.3, "mean_absolute_difference_in_changes_between_members_as_percent_of_their_mean_size": 6.3}, "PBEsol against r²SCAN": {"on_each_member's_sign": {"agree": 3, "disagree": 0}, "on_each_pair's_order": {"agree": 2, "disagree": 0, "too_close_to_tell": 1}, "mean_difference": -0.05, "mean_absolute_difference_as_percent_of_the_mean_size": 9.6, "mean_absolute_difference_in_changes_between_members_as_percent_of_their_mean_size": 31.2}}}, {"quantity": "Cl 2p3/2 binding energy from the Fermi level, in eV", "methods_and_checks": ["Plane-wave PAW DFT in VASP 6.6.1, as the difference of total energies with and without a core hole, corrected on a surface for the hole's periodic images. Each functional takes the same structure, which r²SCAN+rVV10 in our DFT code relaxed, mostly from a learned potential's proposal. Each element's binding energies are tied to one measured line, so the functionals' agreement on their size shows little, and it's their changes between members that test them. The runs have a frozen core, and on our test molecules r²SCAN's 2p shifts of Al, Si, P and S were on average 6 to 7% larger than all-electron PySCF's, by up to 0.6 eV, and some metals' were off by as large a share or more. A small shift whose initial- and final-state parts nearly cancel can be off by a larger one. A member with unlike atoms of an element gives the sort that its note names. Unless the quantity names an element, that atom can be of another element from one member to the next, as the one that binds comes first. Outside metals each face has its own zero, its vacuum level, so a change of binding energy between faces includes that of their potentials, and spectra wouldn't show it as it stands. Members can differ in their site and coverage, and their own records have the known errors."], "members": [{"member": "AlMe2Cl", "note": "2p3/2 of Cl, bonded to 3 Ta of the surface; its sort is unchecked against measurements", "r²SCAN": 199.74, "RPBE": 199.76, "PBEsol": 199.79}, {"member": "AlCl3", "note": "2p3/2 of Cl, bonded to 3 Ta of the surface; the mean of 2 at 199.51 and 1 at 199.92 in r²SCAN; its sort is unchecked against measurements", "r²SCAN": 199.64, "RPBE": 199.67, "PBEsol": 199.69}], "agreement": {"margin": 0.1, "all methods": {"on_each_member's_sign": {"agree": 2, "disagree": 0}, "on_each_pair's_order": {"agree": 0, "disagree": 0, "too_close_to_tell": 1}}, "RPBE against r²SCAN": {"on_each_member's_sign": {"agree": 2, "disagree": 0}, "on_each_pair's_order": {"agree": 0, "disagree": 0, "too_close_to_tell": 1}, "mean_difference": 0.025, "mean_absolute_difference_as_percent_of_the_mean_size": 0.0, "mean_absolute_difference_in_changes_between_members_as_percent_of_their_mean_size": 10.0}, "PBEsol against r²SCAN": {"on_each_member's_sign": {"agree": 2, "disagree": 0}, "on_each_pair's_order": {"agree": 0, "disagree": 0, "too_close_to_tell": 1}, "mean_difference": 0.05, "mean_absolute_difference_as_percent_of_the_mean_size": 0.0, "mean_absolute_difference_in_changes_between_members_as_percent_of_their_mean_size": 0.0}}}]}